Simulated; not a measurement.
{"formula": "GaPoBr", "space_group": "P2_1/c", "property": "point defect", "of": {"defect": "Zn on Ga's site"}, "method": {"name": "HSE06 supercell at one k-point, with the atoms held where r²SCAN+rVV10 left them after a search in PBEsol, and corrected for its size", "program": "VASP 6.6.1, with our DFT code for the band gap and the permittivities, and pydefect 0.10.1 for the correction", "known_error": "Only two deep acceptors' levels were checked, which were 0.06 and 0.13 eV deeper than measured; it binds localised holes less deeply than our study in r²SCAN, by up to 2 eV in the widest gaps."}, "notes": ["Charges from +3 to −1 were calculated, in a supercell of 48 atoms whose images lie 11.0 Å apart. There, at one mean-value k-point, away from Γ, VASP relaxed 15 defect structures with PBEsol, and then, with r²SCAN+rVV10, the best at each charge that the defect held. A relaxation stops, often at its first step in the second functional, once it is predicted to gain under 4 meV more in the first or 8 meV in the second, and that gain is counted. One that runs out of steps may have up to 50 meV left. The size correction (after Kumagai and Oba) uses a static permittivity of 6.0 to 12.3 by axis.", "This Zn has no valence electron left to give once the defect's charge is −1, so at +1 the further holes are on the host's atoms. Only the nearest neighbours are listed, so longer bonds may be left out.", "The remaining notes are on the crystal's structure and ground state.", "Nearly all the compounds of Po from which the hull is built are copies of like elements' compounds, so a missing competing phase is likelier than usual.", "Without spin–orbit coupling, the gap in r²SCAN+rVV10 of a compound of Pb, Bi or Po can be far wider than the real one, as it is in PbTe and Bi₂Te₃.", "With spin–orbit coupling a gap in r²SCAN+rVV10 is usually too narrow, so it needn't be nearer the real one than the gap without."], "caution": "Some of these results are doubtful; see the notes after them.", "values": {"host_band_gap_eV": 2.19, "stable_charges": [1, 0, -1], "further_charges_may_be_stable": true, "transition_levels": [{"charges": "+1/0", "above_valence_band_eV": 0.34, "below_conduction_band_eV": 1.86}, {"charges": "0/-1", "above_valence_band_eV": 0.46, "below_conduction_band_eV": 1.73}]}, "structure": {"cell": {"a": 7.424, "b": 7.317, "c": 8.154, "beta": 117.71}, "sites": [["Ga", "4e", 0.0341, 0.1999, 0.3983], ["Po", "4e", 0.2063, 0.6379, 0.9322], ["Br", "4e", 0.3195, 0.1153, 0.0833]], "relaxed_in": "r²SCAN+rVV10", "starting_structure": "a guess, made by putting other elements into another crystal's structure, with its cell estimated from like compounds, by learned potentials and a fit to DFT's volumes"}, "ground_state": {"method": "r²SCAN+rVV10", "program": "our DFT code", "energy_above_hull_meV_per_atom": 20, "magnetic_order": "none"}, "notes_on_the_results": {"notes": ["VASP then ran HSE06 on four of the defect's structures and on the perfect cell, with the atoms held. Those are the states that were stable in r²SCAN or might become so, and the hybrid hasn't tested any other charge. The valence-band top is the perfect cell's highest level, moved by r²SCAN's step from its k-point to the true top, and the gap of 2.2 eV is HSE06's by our DFT code. These values leave out spin–orbit coupling, which narrows the ground state's gap by 0.56 eV.", "As the Fermi level rises through the gap, the defect's charge goes from +1 to 0, then −1. (+1/0) lies 0.34 eV above the valence-band top and 1.86 eV below the conduction-band bottom. (0/−1) lies 0.46 eV above the valence-band top and 1.73 eV below the conduction-band bottom.", "Counting from the valence-band top, the study from r²SCAN+rVV10's energies, in the same gap, has (0/−1) at 0.71 eV. That study's energy at a charge of 0 isn't plain r²SCAN's, whose self-interaction tends to spread a carrier. The trapped hole's energy is taken from its orbital, as calculated in the same structure without that carrier.", "At a charge of −1, it has 1 Br at 2.39 Å and 3 Po at 2.71 to 2.78 Å, where Ga had 1 Br at 2.37 Å and 3 Po at 2.72 to 2.76 Å. At a charge of 0, with one unpaired electron and 68% of the atoms' spin on one Po, it has 1 Br at 2.35 Å and 2 Po at 2.66 Å, where Ga had 1 Br at 2.37 Å and 3 Po at 2.72 to 2.76 Å (of which 1 Po is now 3.88 Å away), and lies 1.0 Å off the site. At a charge of +1, it has 2 Br at 2.35 to 2.85 Å and 2 Po at 2.66 Å, where Ga had 1 Br at 2.37 Å and 3 Po at 2.72 to 2.76 Å (of which 1 Po is now 4.43 Å away), and lies 1.1 Å off the site, and one Br atom has moved 0.8 Å towards the defect's site, and one Br and one Po have formed a bond of 2.74 Å.", "With self-interaction taken out, the study in r²SCAN traps a hole 0.71 eV from the valence-band top, at a charge of 0. Methods can differ by half an eV or more on such a carrier, even on one structure.", "No starting structure put a second hole into the first one's distortion, so a state with two may lie lower than any here, which would deepen its level or add one.", "The charge 0 is stable by only 0.06 eV, which is within this method's error, so it may not be stable at all.", "The remaining notes are on the crystal's structure and ground state.", "The crystal lies 20 meV per atom above another structure of this formula, one built by analogy with a form of GaTeCl, in space group Pnnm."]}, "run_times": {"this_property": ["Our DFT code, r²SCAN single point (12 atoms, 30 k-points): 18 s on 4 vCPUs (Intel Xeon).", "Our DFT code, r²SCAN single point (12 atoms, 5×5×5 k-mesh): 14 s on 16 vCPUs (Intel Xeon).", "Our DFT code, r²SCAN single point with band energies (12 atoms, 30 k-points, bands at 85 k-points): 25 s on 16 vCPUs (Intel Xeon).", "Our DFT code, r²SCAN single point with band energies, 3 runs (12 atoms): from 23 s (30 k-points, bands at 10 k-points) to 44 s (48 k-points, bands at 4 k-points) on 4 vCPUs (Intel Xeon), summing to 1.7 min.", "Our DFT code, HSE06 single point with band energies (12 atoms, 30 k-points, bands at 2 k-points): 3.3 min on 16 vCPUs (Intel Xeon).", "Our DFT code, r²SCAN DFPT Γ-point phonons, permittivity and Born charges with their ground state (12 atoms, 36 k-points, 360-point k-mesh for the field's response in a reduced basis): 26 min on 16 vCPUs (Intel Xeon).", "pydefect, finite-size charge corrections, 26 runs: 2 to 3 s each on 4 vCPUs, summing to 61 s.", "Its runs, timed or not, include those on the perfect crystal, and the semilocal search for the defect's structures."]}}